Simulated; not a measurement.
{"formula": "BaMg2Ag3", "space_group": "Cmcm", "property": "relaxed structure and formation energy", "method": {"name": "r²SCAN", "program": "dft", "known_error": "On alloys and other crystals with few anions or none in our tests, it missed measured formation enthalpies by 0.05 eV per atom and volumes by 1.5% on average. Its competing phases and elements may have used any of our builds. Put on one zero, their energies agreed within 0.13 meV per atom in nine of ten, but about one magnetic run in fifty ended in another state."}, "notes": ["A learned potential took the relaxation's first steps, and DFT finished it. No distortion of lower symmetry was looked for, except any that an order of spins or orbitals brings, so the crystal may be unstable against one.", "The hull is built from a list of measured and predicted phases of these elements, in the same method. Most of those were relaxed by a learned potential and then loosely by DFT, which in a few left the potential's cell as it was.", "In our tests the cohesive energies of 22 transition metals missed by 0.4 eV per atom on average, and a compound carries its elements' errors in proportion.", "The states at the Fermi level are averaged over about 0.1 eV.", "A label such as Ag1 counts that element's sites, in the structure's order.", "The formation energy is relative to bcc Ba, hcp Mg and fcc Ag.", "Our list of phases has no other structure of this formula, so none was compared."], "values": {"formation_energy_eV_per_atom": -0.211, "energy_above_hull_meV_per_atom": 24, "cohesive_energy_eV_per_atom": 2.56, "band_gap_eV": 0.0, "states_at_fermi_level_per_eV_per_atom": 0.49, "unenhanced_sommerfeld_coefficient_mJ_per_K2_per_mol_of_atoms": 1.15, "density_g_per_cm3": 5.62, "volume_Å3_per_atom": 25.07, "magnetic_order": "none", "dimensions_of_bonding": 3, "is_polar": false, "nearest_neighbours_Å": {"Mg–Ag": 2.78, "Ag–Ag": 2.8, "Ba–Ag": 3.46}, "neighbours": {"Ba": "11 Ag (9 at 3.46 to 3.67 and 2 at 4.32 Å) and 8 Mg (4 at 3.96 and 4 at 3.98 Å)", "Mg": "6 Ag (2 at 2.78, 2 at 2.85 and 2 at 2.89 Å), 2 Mg at 2.95 Å and 4 Ba (2 at 3.96 and 2 at 3.98 Å) [distorted icosahedron]", "Ag1": "4 Ag (2 at 2.80 and 2 at 3.22 Å), 4 Mg at 2.85 Å and 3 Ba (1 at 3.46 and 2 at 3.67 Å)", "Ag2": "4 Mg (2 at 2.78 and 2 at 2.89 Å), 3 Ag (1 at 2.80 and 2 at 3.30 Å) and 4 Ba (1 at 3.59, 2 at 3.65 and 1 at 4.32 Å) [1 more Ag at 4.22 Å]"}, "lowest_mixture_of_other_formulas": [{"formula": "BaAg2", "space_group": "P6/mmm", "share_of_atoms": 0.375, "formation_energy_eV_per_atom": -0.291, "structure_is_from": "the Materials Project"}, {"formula": "MgAg", "space_group": "Pm-3m", "share_of_atoms": 0.333, "formation_energy_eV_per_atom": -0.211, "structure_is_from": "the Materials Project"}, {"formula": "BaMg4Ag2", "space_group": "P4_2/mnm", "share_of_atoms": 0.292, "formation_energy_eV_per_atom": -0.191, "structure_is_from": "Alexandria"}], "energy_above_that_mixture_meV_per_atom": 24}, "structure": {"cell": {"a": 11.247, "b": 9.057, "c": 5.907}, "sites": [["Ba", "4c", 0, 0.1888, 0.25], ["Mg", "8e", 0.2909, 0, 0], ["Ag", "4c", 0, 0.5711, 0.25], ["Ag", "8g", 0.1878, 0.7734, 0.25]], "relaxed_in": "r²SCAN", "before_relaxation": {"source": "a calculated one from the Alexandria database", "space_group": "Cmcm", "cell": {"a": 11.44, "b": 8.995, "c": 5.985}, "sites": [["Ba", "4c", 0, 0.1851, 0.25], ["Mg", "8e", 0.2942, 0, 0], ["Ag", "4c", 0, 0.5705, 0.25], ["Ag", "8g", 0.1865, 0.7768, 0.25]]}}, "notes_on_the_results": {"notes": ["The BaAg₂ in the mixture lies 7 meV per atom below a measured form, which is in space group Imma (COD 2009180).", "The relaxed crystal is itself among the listed phases, one from Alexandria.", "No lower state came from starting with parallel spins."]}, "run_times": {"relaxation_and_ground_state": ["The learned potential PET-MAD, first guess at the structure, which DFT may not use (12 atoms): 15 s on 4 vCPUs (AMD EPYC).", "r²SCAN single point, 5 runs (12 atoms): from 12 s (120 k-points, light settings) to 38 s (120 k-points, spin-polarised, light settings) on 4 vCPUs, summing to 2.1 min.", "r²SCAN relaxation (12 atoms, 160 k-points, 5 steps): 56 s on 4 vCPUs (Intel Xeon Platinum 8488C).", "r²SCAN single point with band energies (12 atoms, 180 k-points, bands at 144 k-points): 36 s on 4 vCPUs (Intel Xeon 6975P-C).", "Together these used 16 vCPU-minutes."]}}